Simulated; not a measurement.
{"formula": "HfNbN2", "space_group": "Pbcm", "property": "optical response and colour of a metal", "method": {"name": "r²SCAN", "program": "dft", "known_error": "In our tests on 21 metals, its reflectance near 633 nm missed the measured one by 4 percentage points in the median, but by 19 to 28 in copper, TiN and AuAl₂, and in an earlier test by 38 in VN."}, "notes": ["The spectrum is that of independent particles, without local fields or spin–orbit coupling. The free electrons' damping isn't calculated, but taken as 0.1 eV. The transitions between bands are smeared by 0.1 eV, and their lifetimes, which would smooth peaks and dips, are left out.", "A reflectance is a flat surface's at normal incidence, and the colour is that of its mirror reflection in daylight. They and ε are means over polarisations. The film is free-standing and has that mean ε, and the sunlight is AM1.5G. The sphere is far smaller than the wavelength, and a value for a range is a mean over photon energy. The dip is the lowest clear local minimum from 390 to 750 nm, and its place is only rough.", "The lowest plasmon is taken as the first energy at which ε₁ rises through zero with an ε₂ under 2, or under 5 if that zero is sharp. The strongest peak of energy loss can lie far higher."], "structure": {"cell": {"a": 6.115, "b": 5.288, "c": 5.508}, "sites": [["Hf", "4d", 0.1282, 0.081, 0.25], ["Nb", "4d", 0.38, 0.5857, 0.25], ["N", "4c", 0.3769, 0.25, 0], ["N", "4c", 0.8723, 0.25, 0]], "relaxed_in": "r²SCAN", "starting_structure": "a calculated one from the Alexandria database"}, "values": {"unscreened_plasma_energy_of_free_electrons_eV": 3.78, "least_unscreened_plasma_energy_over_polarisations_eV": 1.76, "polarisation_of_plasmon_and_onset": "along c", "lowest_plasmon_eV": 1.86, "interband_onset_eV": null, "width_of_clear_window_above_plasmon_eV": 0.0, "reflectance_percent": {"450 nm": 39, "550 nm": 38, "633 nm": 34, "650 nm": 34}, "permittivity_at_633_nm": {"ε1": 10, "ε2": 11}, "dip_in_reflectance": {"wavelength_nm": 650, "reflectance_percent": 34}, "interband_ε2": {"0.5 eV": 19, "0.75 eV": 20, "1 eV": 15, "1.25 eV": 10, "1.5 eV": 8.6, "2 eV": 11, "3 eV": 11, "5 eV": 8.5}, "colour_CIELAB": {"L*": 67, "a*": -1, "b*": -2, "C*": 2}, "sunlight_absorbed_by_an_opaque_piece_percent": 53, "daylight_through_a_10_nm_film_percent": 35, "width_of_hyperbolic_range_eV": 0.61, "absorption_of_a_small_sphere_in_water_um2_per_um3": {"400 to 700 nm": 13, "700 to 1350 nm": 9.2}, "mean_interband_ε2_from_800_to_2500_nm": 15}, "ground_state": {"method": "r²SCAN", "program": "dft", "energy_above_hull_meV_per_atom": 57, "magnetic_order": "none"}, "notes_on_the_results": {"notes": ["The free electrons' plasma energy is 3.78 eV (1.8 along a, 3.3 along b and 5.4 along c). The plasmon is given for light polarised along c, where the crystal conducts best. With the transitions between bands, the lowest plasmon lies at 1.86 eV, where that polarisation's ε₁ rises through zero and ε₂, with the free electrons' part, is 2.3. With such a loss a zero counts only if its width is under a fifth of its energy, and this one's width is 0.23 eV, which depends on the assumed damping. By axis, the lowest plasmons are: none under 8 eV (a zero at 0.31 eV is too damped) along a, none under 8 eV (a zero at 0.84 eV is too damped) along b and 1.86 eV along c.", "Up to 8 eV, the mean ε₂ of the transitions between bands has local peaks of 13 at 2.7 eV and 11 at 6.7 eV. For light polarised along c, the ε₂ of the transitions between bands is already over 1 at 0.3 eV, the lowest energy that is looked at, so no onset is given. It is over 1 at the plasmon, so no clear window, in which it would stay under 1, opens there.", "At 633 nm, by axis, ε is 13 + 13i along a, 15 + 16i along b and 1.9 + 3.0i along c. Depending on the polarisation, it reflects 42% along a, 45% along b and 16% along c, a contrast of 29 points.", "Between 0.5 and 5 eV, a small sphere of it in water absorbs with its most prominent peak at 1.71 eV, where its cross-section for each volume is 30 μm² per μm³ and ε is −3.4 + 2.3i for the polarisation that absorbs most. By 5 eV that cross-section has risen further, to 36. The sphere's plasmon needs ε₁ near −3.5 and a small ε₂.", "From 1.15 eV to 1.76 eV the crystal is hyperbolic: ε₁ is negative for one polarisation and positive for another, and in both larger in size than ε₂. The loss matters least at 1.64 eV, where ε is 10 + 13i along a, 16 + 9.6i along b and −5.2 + 2.6i along c. Its lower end is set by the positive ε₁, and just beyond it ε is 7.9 + 8.2i along b. Its upper end is set by the negative ε₁, and just beyond it ε is −2.0 + 2.2i along c."]}, "run_times": {"this_property": ["r²SCAN single point with independent-particle optics (16 atoms, 336 k-points, 168-point k-mesh for the optics, 199 bands, k·p interpolation between the k-points): 5.3 min on 4 vCPUs (Intel Xeon)."]}}